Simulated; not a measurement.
{"formula": "Ba2AlSbS5", "space_group": "Pnma", "property": "refractive index and optical absorption", "method": {"name": "r²SCAN+rVV10 by independent particles, moved to HSE06's gap, without excitons, local fields, phonons or spin–orbit coupling", "program": "dft", "known_error": "In our tests on 54 crystals with direct gaps over 1.2 eV, it missed the refractive index measured below the gap by 3% on average, while Abbe numbers were about a quarter too high, and absorption near the edge was often only half the measured."}, "notes": ["If p, d or f levels of Sb form a band edge, spin–orbit coupling mixes them, which can brighten a weak or forbidden transition, though not one that parity forbids.", "The onsets share the error of HSE06's gap. In our tests on 150 semiconductors to which it gave 1 to 4 eV, HSE06 missed the measured gap by 0.3 eV on average, and was up to about 1 eV too narrow in ionic ones.", "Coordinates of k are in the reciprocal axes of the conventional cell.", "The remaining notes are on the crystal's structure and ground state.", "The gap in r²SCAN+rVV10 is typically 20 to 30% too narrow, by our tests."], "caution": "Some of these results are doubtful; see the notes after them.", "structure": {"cell": {"a": 12.155, "b": 8.886, "c": 8.959}, "sites": [["Ba", "8d", 0.1769, 0.0072, 0.12], ["Al", "4c", 0.4058, 0.25, 0.3255], ["Sb", "4c", 0.4772, 0.25, 0.975], ["S", "4c", 0.0063, 0.25, 0.9714], ["S", "4c", 0.228, 0.25, 0.3805], ["S", "4c", 0.2892, 0.25, 0.8805], ["S", "8d", 0.0545, 0.5525, 0.6744]], "relaxed_in": "r²SCAN+rVV10", "starting_structure": "a calculated one from the Open Quantum Materials Database"}, "values": {"refractive_index_at_long_wavelengths": 2.33, "electronic_permittivity": 5.43, "refractive_index_at_589_nm": 2.46, "refractive_index_at_589_nm_by_polarisation": {"along a": 2.41, "along b": 2.51, "along c": 2.45}, "birefringence_at_long_wavelengths": 0.072, "birefringence_at_589_nm": 0.099, "abbe_number": 14, "onset_of_direct_absorption_at_1_per_μm_eV": 3.52, "onset_above_band_gap_eV": 0.22, "onset_of_direct_absorption_at_10_per_μm_eV": 3.68, "direct_absorption_at_589_nm_per_μm": 0, "efficiency_of_an_ideal_solar_cell_0.5_μm_thick_by_direct_absorption_percent": 1.1}, "ground_state": {"method": "r²SCAN+rVV10", "program": "dft", "energy_above_hull_meV_per_atom": 0, "magnetic_order": "none"}, "notes_on_the_results": {"notes": ["Every transition is moved up by 0.55 eV, which makes the least direct gap 3.52 eV, as in HSE06. The band gap in HSE06 is 3.30 eV, and without phonons nothing is absorbed between the two.", "The transition across r²SCAN+rVV10's least direct gap, at a point near k = (0, 0, 0.22), is weak: its Kane energy 2|p|²/m is 0.04 eV, as a mean over polarisations (0.13 along a, 0.00 along b and 0.00 along c). The first transition at that point whose mean Kane energy is 1 eV or more lies 0.50 eV higher.", "The polarisations' onsets lie close together: their spread, from where one reaches 1 per μm to where all do, is 0.01 eV.", "Up to 11 eV, the mean ε₂, smoothed by 0.1 eV, has peaks of 6.2 at 4.8 eV and 9.2 at 6.8 eV.", "Spin–orbit coupling, which is left out, narrows the least direct gap by 0.07 eV, and may move the onsets by as much."]}, "run_times": {"this_property": ["HSE06 single point with band energies (36 atoms, 8 k-points, bands at 6 k-points): 1.8 min on 32 vCPUs (AMD EPYC).", "r²SCAN+rVV10 single point with independent-particle optics (36 atoms, 24 k-points, 12-point k-mesh for the optics, 349 bands, k·p interpolation between the k-points): 75 s on 16 vCPUs (AMD EPYC).", "r²SCAN+rVV10 single point with independent-particle optics (36 atoms, 24 k-points, 1 k-point for the optics, 114 empty bands): 44 s on 16 vCPUs (AMD EPYC).", "Together these used 89 vCPU-minutes."]}}